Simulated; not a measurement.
{"subject": "a clean grain boundary", "material": "Ga2O3 (β phase)", "boundary": "(-301) twin boundary", "method": "Plane-wave PAW DFT in our DFT code, at 0 K, without vibrations or spin–orbit coupling. The cell is a periodic bicrystal of 180 atoms, with two equivalent boundaries about 17 Å apart. r²SCAN relaxed its atoms (to 0.01 eV/Å, from a shaken start in place of the program's test for saddles) and its third vector, with the other two held at r²SCAN's bulk lattice. The boundary's energy is the bicrystal's excess over the perfect crystal, on the same k-points in the plane. The work of separation is the energy to part one boundary into two faces in the same repeat, so it has no plastic work and no larger reconstruction. The faces are as the cut leaves them, and may keep part of the boundary. r²SCAN relaxed the faces on a coarser mesh, and their energy is on the bicrystal's. The values in HSE06 and PBEsol are single points on r²SCAN's structures, scaled evenly to each method's own bulk volume. The bicrystal's mesh has 8 k-points (6 in HSE06), a Gaussian smearing of 0.01 eV is extrapolated to none, and the smooth cutoff's middle is 540 eV in r²SCAN, 510 eV in HSE06 and 510 eV in PBEsol. The search for lower electronic states was on for these energies.", "search": "Potentials only proposed the structures. 3,873 trials, many with annealing, varied the grains' slide and the boundary's number of atoms, in one coincidence cell alone, at the crystal's own composition. Most ran on the learned potential NEP89, and the learned potential PET-MAD ranked the best. The first two searches, which were independent, ended on the same energy. r²SCAN relaxed 3 candidates, and this is the lowest that ended soundly, or the simplest within 0.003 J/m² plus 0.7% of it. The cut is the weakest that the potential found among 46 flat and wavy ones.", "lab_check": "Too few measurements could be compared to pass or fail our energies of oxides' boundaries. The mean error of r²SCAN was 0.83 J/m² for 2 loosely measured polycrystals, MgO and Al₂O₃ (45% of their size). Two or three ordered boundaries stood for each.", "our_tests": "These are of samples from all our crystals. Of 62 boundaries searched again, about three times as long and from other seeds, 4 fell by 3 to 5% in energy and no other by over 1%. In 30, grains 1.7 times as thick changed the energy by 1.3% on average (at most 6.5%), and the excess volume by 0.03 Å (10% of its mean). Relaxing 13 again, with no symmetry and the program's own tolerances and test for saddles, left 12 within 0.5%, while one grain of the other transformed. On six, VASP's r²SCAN was within 3% of our DFT code's in the work of separation, and in the energy within 4%, or 0.003 J/m² for a twin of 0.02.", "doubts": ["Its work of separation is an upper bound, as a larger repeat or a further search may find a weaker cut."], "geometry": {"relation": "The upper grain is the lower one turned by 180° about the boundary's normal.", "disorientation_deg": 180, "lower_grain's_directions": {"x": "[010]", "y": "[-10-3]"}, "r²SCAN_lattice_constants_A": [12.257, 3.04, 5.809], "r²SCAN_beta_deg": 103.8, "space_group": "C2/m", "in_series": ["twins by 180° about the boundary's normal"]}, "boundary_energy_J_m2": {"r²SCAN": 1.076, "HSE06": 1.044, "PBEsol": 0.98}, "work_of_separation_J_m2": {"r²SCAN": 1.41, "HSE06": 1.17, "PBEsol": 1.2}, "agreement": "The methods agree on the sign of the boundary's energy, and span 9% of r²SCAN's value. The methods agree on the sign of the work of separation, and span 17% of r²SCAN's value.", "r²SCAN_plain_faces": {"about": "r²SCAN relaxed the perfect crystal's slab, 14 Å thick or more and in its smallest repeat, at the flat cut on this plane that the potential found weakest. Where the grains' planes differ, it's the mean of their two slabs. Those faces may be polar, and then lie far above the reconstructed ones that a real crystal would have. The work to those faces is the work of that cleaving less the boundary's energy.", "work_of_cleaving_the_perfect_crystal_J_m2": 2.47, "work_of_separation_to_those_faces_J_m2": 1.4}, "r²SCAN_form": {"about": "A bond joins unlike atoms within 2.6 Å, so any between like atoms go uncounted. An atom is disturbed if its nearest shells, of twelve or more atoms, lie, as a root mean square, over a tenth of the shortest bond from their places in either grain. A hole's radius is the distance from its middle to the nearest nucleus. Counts are for one boundary.", "excess_volume_A3_per_A2": 0.41, "repeat_in_coincidence_cells": 1, "repeat's_area_A2": 57.0, "the_boundary's_plane_is": "a glide plane", "disturbed_atoms_per_nm2": 56.1, "net_bonds_missing_per_nm2": 3.5, "bonds_cut_in_separation_per_nm2": 10.5, "shortest_distances_A": {"bicrystal": {"Ga–Ga": 3.04, "Ga–O": 1.8, "O–O": 2.42}, "bulk": {"Ga–Ga": 3.04, "Ga–O": 1.83, "O–O": 2.62}}, "roomiest_hole's_radius_A": {"bicrystal": 2.39, "bulk": 1.92}}, "r²SCAN_sites": {"about": "The 12 most disturbed of the boundary's unlike sites, and then the bulk's. The bulk's charges and moments are each element's mean.", "columns": ["element", "height_over_the_boundary_A", "in_each_repeat", "bonds", "shortest_bond_A", "mean_bond_A", "voronoi_volume_A3", "bader_charge_e"], "rows": [["O", 1.11, 2, 4, 1.91, 2.01, 10.6, -1.31], ["O", 1.29, 2, 3, 1.87, 1.91, 13.5, -1.32], ["Ga", 0.35, 2, 5, 1.86, 1.98, 9.5, 1.95], ["O", 0.39, 2, 3, 1.8, 1.91, 12.9, -1.29], ["Ga", 0.06, 2, 4, 1.8, 1.87, 10.3, 1.95], ["Ga", 1.99, 2, 4, 1.84, 1.87, 10.5, 1.94], ["O", 1.04, 2, 3, 1.92, 1.92, 12.0, -1.3], ["O", 2.39, 2, 3, 1.8, 1.89, 12.5, -1.32], ["Ga", 2.24, 2, 4, 1.83, 1.85, 10.3, 1.95], ["Ga", 4.11, 2, 4, 1.8, 1.82, 9.8, 1.96], ["O", 3.1, 2, 3, 1.83, 1.85, 11.0, -1.34], ["Ga", 1.53, 2, 6, 1.94, 2.02, 8.4, 2.03], ["Ga", "bulk", null, 4, 1.83, 1.84, 9.9, 1.99], ["Ga", "bulk", null, 6, 1.94, 2.0, 8.1, 1.99], ["O", "bulk", null, 3, 1.83, 1.91, 12.2, -1.33], ["O", "bulk", null, 4, 1.87, 2.01, 10.8, -1.33], ["O", "bulk", null, 3, 1.84, 1.87, 11.5, -1.33]]}, "band_edges_eV": {"about": "The bicrystal's levels are of its sampled k-points alone, which can miss their extremes by tenths of an eV, and a level within about 0.05 eV of an edge can't be told from it. The grains' edges are the perfect crystal's, aligned by the potentials at the atoms in their middles, and where the grains differ, the edge nearer to midgap is taken, and their offset alone narrows the cell's gap. A level beyond its edge, or a gap wider than the crystal's, comes from that sampling or the thin grains, and means only that no level was found in the gap there.", "r²SCAN": {"gap": 2.51, "the_perfect_crystal's_gap": 3.03, "highest_filled_level_over_the_valence_edge": 0.2, "lowest_empty_level_over_the_conduction_edge": -0.32}, "HSE06": {"gap": 3.64, "the_perfect_crystal's_gap": 4.19, "highest_filled_level_over_the_valence_edge": 0.22, "lowest_empty_level_over_the_conduction_edge": -0.33}, "PBEsol": {"gap": 1.81, "the_perfect_crystal's_gap": 2.23, "highest_filled_level_over_the_valence_edge": 0.16, "lowest_empty_level_over_the_conduction_edge": -0.27}}, "r²SCAN_other_forms": [{"repeat_in_coincidence_cells": 1, "boundary_energy_J_m2": 1.198, "excess_volume_A3_per_A2": 0.68}, {"repeat_in_coincidence_cells": 1, "boundary_energy_J_m2": 1.211, "excess_volume_A3_per_A2": 0.46}], "r²SCAN_structure": {"about": "The relaxed bicrystal, in Cartesian Å. One boundary lies at z = 17.00, and the other at about 0.", "cell": [[3.04, 0.0, 0.0], [0.0, 18.762, 0.0], [0.0, 0.0, 33.997]], "atoms": ["Ga 0.76 16.52 0.06", "Ga 0.76 3.21 0.35", "O 2.28 17.43 0.39", "O 0.76 1.36 0.55", "O 2.28 4.15 1.04", "O 2.28 12.43 1.11", "O 0.76 14.96 1.29", "Ga 2.28 0.47 1.53", "O 0.76 6.56 1.73", "Ga 2.28 14.13 1.99", "Ga 2.28 10.88 2.24", "O 2.28 9.04 2.39", "O 0.76 18.39 2.39", "Ga 2.28 5.34 2.55", "O 2.28 1.97 2.94", "O 0.76 11.42 3.10", "Ga 0.76 8.06 3.15", "O 0.76 4.49 3.42", "Ga 0.76 2.65 3.73", "O 2.28 13.73 3.78", "O 2.28 6.87 3.91", "Ga 0.76 17.86 4.11", "O 0.76 16.05 4.38", "Ga 0.76 12.53 4.65", "O 0.76 9.15 4.81", "O 2.28 18.53 4.87", "Ga 2.28 15.19 5.20", "O 2.28 11.64 5.43", "O 0.76 2.12 5.53", "Ga 2.28 9.81 5.62", "Ga 2.28 6.28 5.71", "O 0.76 13.98 5.97", "O 2.28 4.49 6.10", "Ga 2.28 0.95 6.36", "O 0.76 6.96 6.50", "O 2.28 16.31 6.78", "Ga 0.76 3.58 6.89", "O 0.76 0.06 7.21", "O 2.28 9.26 7.41", "Ga 0.76 17.02 7.55", "O 2.28 2.40 7.70", "Ga 0.76 13.40 7.76", "O 0.76 11.60 8.09", "Ga 0.76 8.06 8.13", "O 0.76 4.68 8.49", "O 2.28 14.08 8.51", "Ga 2.28 10.70 8.87", "O 2.28 7.16 8.91", "Ga 2.28 5.36 9.24", "O 0.76 16.36 9.30", "Ga 2.28 1.74 9.45", "O 0.76 9.50 9.59", "O 2.28 18.70 9.79", "Ga 2.28 15.18 10.11", "O 0.76 2.45 10.22", "O 2.28 11.80 10.50", "Ga 0.76 17.81 10.64", "O 0.76 14.28 10.90", "O 2.28 4.78 11.03", "Ga 0.76 12.48 11.29", "Ga 0.76 8.96 11.38", "O 2.28 16.64 11.46", "O 0.76 7.12 11.57", "Ga 0.76 3.57 11.79", "O 0.76 0.23 12.13", "O 2.28 9.61 12.19", "Ga 2.28 6.23 12.35", "O 2.28 2.72 12.62", "Ga 2.28 0.90 12.89", "O 0.76 11.89 13.09", "O 0.76 5.03 13.22", "Ga 2.28 16.11 13.27", "O 2.28 14.27 13.58", "Ga 2.28 10.71 13.84", "O 2.28 7.34 13.90", "O 0.76 16.79 14.06", "Ga 0.76 13.42 14.44", "O 0.76 9.72 14.61", "O 2.28 0.37 14.61", "Ga 0.76 7.88 14.75", "Ga 0.76 4.63 15.01", "O 2.28 12.21 15.27", "Ga 0.76 18.29 15.47", "O 2.28 3.80 15.70", "O 0.76 6.33 15.89", "O 0.76 14.61 15.95", "O 2.28 17.40 16.45", "O 0.76 1.33 16.61", "Ga 2.28 15.55 16.65", "Ga 2.28 2.24 16.94", "Ga 2.28 11.62 17.05", "Ga 2.28 6.17 17.35", "O 0.76 10.71 17.39", "O 2.28 8.02 17.55", "O 0.76 5.23 18.04", "O 0.76 15.71 18.11", "O 2.28 13.18 18.29", "Ga 0.76 8.91 18.53", "O 2.28 2.83 18.73", "Ga 0.76 14.01 18.98", "Ga 0.76 17.26 19.24", "O 0.76 0.34 19.38", "O 2.28 9.75 19.38", "Ga 0.76 4.04 19.55", "O 0.76 7.41 19.94", "O 2.28 16.72 20.10", "Ga 2.28 1.32 20.15", "O 2.28 4.89 20.42", "Ga 2.28 6.73 20.72", "O 0.76 14.41 20.78", "O 0.76 2.51 20.91", "Ga 2.28 10.28 21.11", "O 2.28 12.10 21.38", "Ga 2.28 15.61 21.65", "O 2.28 0.23 21.81", "O 0.76 9.61 21.87", "Ga 0.76 12.95 22.20", "O 0.76 16.50 22.43", "O 2.28 7.26 22.53", "Ga 0.76 18.34 22.62", "Ga 0.76 3.10 22.71", "O 2.28 14.16 22.97", "O 0.76 4.90 23.10", "Ga 0.76 8.43 23.36", "O 2.28 2.42 23.50", "O 0.76 11.83 23.78", "Ga 2.28 5.80 23.89", "O 2.28 9.32 24.21", "O 0.76 0.12 24.40", "Ga 2.28 11.12 24.55", "O 0.76 6.98 24.70", "Ga 2.28 14.74 24.75", "O 2.28 16.54 25.08", "Ga 2.28 1.32 25.13", "O 2.28 4.70 25.49", "O 0.76 14.06 25.50", "Ga 0.76 17.44 25.87", "O 0.76 2.22 25.91", "Ga 0.76 4.02 26.24", "O 2.28 11.78 26.30", "Ga 0.76 7.64 26.45", "O 2.28 18.65 26.59", "O 0.76 9.44 26.79", "Ga 0.76 12.96 27.10", "O 2.28 6.93 27.22", "O 0.76 16.34 27.50", "Ga 2.28 10.33 27.64", "O 2.28 13.87 27.90", "O 0.76 4.60 28.03", "Ga 2.28 15.66 28.29", "Ga 2.28 0.42 28.38", "O 0.76 11.50 28.46", "O 2.28 2.26 28.56", "Ga 2.28 5.81 28.79", "O 2.28 9.15 29.12", "O 0.76 18.53 29.19", "Ga 0.76 3.15 29.35", "O 0.76 6.67 29.62", "Ga 0.76 8.48 29.89", "O 2.28 16.25 30.08", "O 2.28 4.35 30.21", "Ga 0.76 12.03 30.27", "O 0.76 13.87 30.58", "Ga 0.76 17.44 30.84", "O 0.76 2.04 30.90", "O 2.28 11.35 31.05", "Ga 2.28 14.72 31.44", "O 2.28 18.43 31.61", "O 0.76 9.01 31.61", "Ga 2.28 1.50 31.75", "Ga 2.28 4.75 32.01", "O 0.76 15.94 32.26", "Ga 2.28 9.86 32.46", "O 0.76 5.58 32.70", "O 2.28 3.05 32.89", "O 2.28 13.53 32.95", "O 0.76 10.74 33.45", "O 2.28 8.05 33.61", "Ga 0.76 12.59 33.65", "Ga 0.76 7.14 33.94"]}, "run_times": ["search for the boundary's low forms, on the learned potential NEP89 (in LAMMPS) and the learned potential PET-MAD, 4 runs: 1,792 to 2,493 s each on 16 vCPUs (AMD EPYC, Intel Xeon).", "r²SCAN relaxation of the bulk, in our DFT code (10 atoms): 30 s on 16 vCPUs (AMD EPYC).", "r²SCAN relaxation of one form of the boundary, with single points of it and of the perfect crystal, in our DFT code, 3 runs (170 to 180 atoms): 284 to 376 s each on 16 vCPUs (AMD EPYC, Intel Xeon).", "r²SCAN single points of the bicrystal and the perfect crystal, in our DFT code, 3 runs (170 to 180 atoms): 15 to 19 s each on one H100.", "search for the weakest cut, on the learned potential PET-MAD (180 atoms): 415 s on 16 vCPUs (AMD EPYC).", "r²SCAN relaxation and single point of the cleaved cell, in our DFT code, 2 runs (80 to 180 atoms): 13 to 22 s each on one H100.", "HSE06 relaxation of the bulk, in our DFT code (10 atoms): 154 s on 16 vCPUs (AMD EPYC).", "HSE06 single points of the bicrystal and the perfect crystal, in our DFT code (180 atoms): 109 s on one H100.", "HSE06 single point of the cleaved cell, in our DFT code (180 atoms): 89 s on one H100.", "PBEsol relaxation of the bulk, in our DFT code (10 atoms): 39 s on 16 vCPUs (AMD EPYC).", "PBEsol single points of the bicrystal and the perfect crystal, in our DFT code (180 atoms): 17 s on one H100.", "PBEsol single point of the cleaved cell, in our DFT code (180 atoms): 28 s on one H100.", "search for the perfect crystal's weakest flat cut, on the learned potential PET-MAD (80 atoms): 311 s on 8 vCPUs (AMD EPYC)."]}